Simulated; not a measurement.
{"formula": "Sr5Ir6O18", "space_group": "Im-3", "property": "band gap", "method": {"name": "HSE06, without phonons or spin–orbit coupling, but for the values that name the coupling", "program": "dft", "known_error": "In our tests HSE06 closed several narrow gaps, of up to 0.3 eV, and an optical one of 0.75 eV. A zero can also be false where the real crystal has a lower symmetry."}, "notes": ["The calculation keeps the crystal's symmetry, so it could miss a gap that needs orbitals or charges to order, or atoms to pair."], "caution": "The crystal's structure or ground state is in some doubt; see the notes after the results.", "structure": {"cell": {"a": 9.296}, "sites": [["Sr", "2a", 0, 0, 0], ["Sr", "8c", 0.25, 0.25, 0.25], ["Ir", "12e", 0.1557, 0, 0.5], ["O", "12d", 0.3464, 0, 0], ["O", "24g", 0, 0.3359, 0.2896]], "relaxed_in": "r²SCAN", "starting_structure": "a calculated one from the Materials Project"}, "values": {"band_gap_eV": 0.0, "band_gap_with_spin_orbit_eV": 0.0}, "ground_state": {"method": "r²SCAN", "program": "dft", "energy_above_hull_meV_per_atom": 148, "band_gap_eV": 0.0, "band_gap_with_spin_orbit_eV": 0.0, "magnetic_order": "none"}, "notes_on_the_results": {"notes": ["When HSE06 is made self-consistent with spin–orbit coupling, there is still no gap.", "The remaining notes are on the crystal's structure and ground state.", "Started from a learned potential's guess instead, DFT relaxes the crystal into another form, with space group C2/m and 13.58 Å³ per atom, which is 33 meV per atom lower, and which the energy above the hull doesn't count.", "Another structure of this formula, one from the Materials Project in space group Im-3 too, with much the same sites but 2% smaller in volume, lies 18 meV per atom below the crystal.", "Spin–orbit coupling takes the ground state's density of states at the Fermi level from 0.46 to 0.28 per eV per atom."]}, "run_times": {"this_property": ["HSE06 single point with band energies (29 atoms, 32 k-points, bands at 2 k-points): 2.1 min on 16 vCPUs (AMD EPYC).", "HSE06 single point (29 atoms, 32 k-points): 73 s on 16 vCPUs (AMD EPYC).", "r²SCAN+SOC single point with band energies (29 atoms, 4×4×4 k-mesh, with a search for the band edges over many further k-points): 21 s on 16 vCPUs (AMD EPYC).", "HSE06+SOC single point (29 atoms, 32 k-points): 3.8 min on 32 vCPUs (AMD EPYC).", "Together these used 3.0 vCPU-hours."]}}